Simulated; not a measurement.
{"series": "the dangling bond left at site 168 in a stack of Si₃N₄ on the polar faces of Al₀.₂₅Ga₀.₇₅N, and in stacks of the same bonding, by the channel's share of Al", "what_changes": "the channel's share of Al", "about": "These values are gathered from the members' own records, and the series may have further members that aren't given here. A pair of members is compared in the methods that have both. The methods disagree on it if two put it in opposite orders, each by more than any stated margin, and it's otherwise too close to tell if one is within that margin. Signs are counted likewise. A percentage is null where the mean size is within the margin. Agreement between methods doesn't show that they're right.", "quantities": [{"quantity": "the level +1/0, in eV over the valence edge that each member names", "methods_and_checks": ["Plane-wave PAW DFT, with waves that fade out about a cutoff of 510 eV and end at 561, the one k-point (¼, ¼, ¼) and 0.01 eV of Gaussian smearing. The meta-GGA r²SCAN and the screened hybrid HSE06 each relaxed all the atoms, at a fixed lattice. Each cell is a periodic stack of 200 to 350 atoms or so, and a charge's images are corrected for in a model of layered dielectrics. Each charge has the lowest form that a search found near that site with the charge kept at the defect. Where a level lies outside the stack's gap, one of its charges is only metastable, and may lie several eV over a form that gives its carrier to the bands. A layer's band edges are calculated apart, in the same functional on a k-mesh, and lined up by the potential at its inner atoms. They are the bulk material's, and lack a thin layer's confinement, though a monolayer's are those of the lone sheet. A crystal's have r²SCAN's shift from spin–orbit coupling, which nothing else has, and a glass's lie in the tails of its bands. Against 10 measured levels of dangling bonds at Si and SiC under SiO₂, HSE06 was 0.58 eV off on average (28% of the gap). That failed our check, as it did no better between like cases than predicting no change. On Si its +1/0 levels were on average 0.31 eV too low (28%), and its 0/−1 levels 0.13 eV too high (12%). On SiC those of a C adatom over a second-layer C, which may not be the measured centre, were 2.01 eV too high (62%). On the hollow site, which was tried afterwards, its +1/0 level was 0.43 eV too low (13%), and its 0/−1 level 0.92 eV too high (28%). Against 46 measured levels of main-group defects in bulk crystals, placed in the middle of such stacks' channels, HSE06 gave a value for 43, and was 0.13 eV off on average (7% of the gap). That missed our marks, but beat predicting no change between like cases. Against 24 measured levels of transition metals placed likewise, HSE06 was 0.18 eV off on average (13% of the gap). That passed our check. Against 9 measured levels in insulators, which are less surely assigned, HSE06 gave a value for 7, and was 0.54 eV off on average (8% of the insulator's calculated gap), mostly too low. That missed our marks, but beat predicting no change between like cases. Against 36 measured valence offsets at insulators, HSE06 was 0.73 eV off on average (36% of their size), mostly too low. That missed our marks, but beat predicting no change between like cases. HSE06's isotropic hyperfine couplings were a median of 22% from 9 measured ones. That missed our marks, but beat predicting no change between like cases."], "members": [{"member": "0%: a dangling bond on Si, backed by three N, 1.0 Å into the amorphous Si₃N₄ from interface 2, the N face, (000-1), of GaN under Si₃N₄ (at H168), from the valence edge of GaN", "HSE06": 3.06, "HISS": 3.36, "TASK": 2.65, "r²SCAN": 2.37}, {"member": "25%: a dangling bond on Si, backed by three N, 1.0 Å into the amorphous Si₃N₄ from interface 2, the N face, (000-1), of Al₀.₂₅Ga₀.₇₅N under Si₃N₄ (at H168), from the valence edge of Al₀.₂₅Ga₀.₇₅N", "HSE06": 3.23, "HISS": 3.58, "TASK": 2.84, "r²SCAN": 2.54}], "agreement": {"margin": 0.05, "HISS against HSE06": {"on_each_member's_sign": {"agree": 2, "disagree": 0}, "on_each_pair's_order": {"agree": 1, "disagree": 0}, "mean_difference": 0.325, "mean_absolute_difference_as_percent_of_the_mean_size": 10.3, "mean_absolute_difference_in_changes_between_members_as_percent_of_their_mean_size": 29.4}, "TASK against HSE06": {"on_each_member's_sign": {"agree": 2, "disagree": 0}, "on_each_pair's_order": {"agree": 1, "disagree": 0}, "mean_difference": -0.4, "mean_absolute_difference_as_percent_of_the_mean_size": 12.7, "mean_absolute_difference_in_changes_between_members_as_percent_of_their_mean_size": 11.8}, "r²SCAN against HSE06": {"on_each_member's_sign": {"agree": 2, "disagree": 0}, "on_each_pair's_order": {"agree": 1, "disagree": 0}, "mean_difference": -0.69, "mean_absolute_difference_as_percent_of_the_mean_size": 21.9, "mean_absolute_difference_in_changes_between_members_as_percent_of_their_mean_size": 0.0}}}, {"quantity": "the level 0/−1, in eV over the valence edge that each member names", "methods_and_checks": ["Plane-wave PAW DFT, with waves that fade out about a cutoff of 510 eV and end at 561, the one k-point (¼, ¼, ¼) and 0.01 eV of Gaussian smearing. The meta-GGA r²SCAN and the screened hybrid HSE06 each relaxed all the atoms, at a fixed lattice. Each cell is a periodic stack of 200 to 350 atoms or so, and a charge's images are corrected for in a model of layered dielectrics. Each charge has the lowest form that a search found near that site with the charge kept at the defect. Where a level lies outside the stack's gap, one of its charges is only metastable, and may lie several eV over a form that gives its carrier to the bands. A layer's band edges are calculated apart, in the same functional on a k-mesh, and lined up by the potential at its inner atoms. They are the bulk material's, and lack a thin layer's confinement, though a monolayer's are those of the lone sheet. A crystal's have r²SCAN's shift from spin–orbit coupling, which nothing else has, and a glass's lie in the tails of its bands. Against 10 measured levels of dangling bonds at Si and SiC under SiO₂, HSE06 was 0.58 eV off on average (28% of the gap). That failed our check, as it did no better between like cases than predicting no change. On Si its +1/0 levels were on average 0.31 eV too low (28%), and its 0/−1 levels 0.13 eV too high (12%). On SiC those of a C adatom over a second-layer C, which may not be the measured centre, were 2.01 eV too high (62%). On the hollow site, which was tried afterwards, its +1/0 level was 0.43 eV too low (13%), and its 0/−1 level 0.92 eV too high (28%). Against 46 measured levels of main-group defects in bulk crystals, placed in the middle of such stacks' channels, HSE06 gave a value for 43, and was 0.13 eV off on average (7% of the gap). That missed our marks, but beat predicting no change between like cases. Against 24 measured levels of transition metals placed likewise, HSE06 was 0.18 eV off on average (13% of the gap). That passed our check. Against 9 measured levels in insulators, which are less surely assigned, HSE06 gave a value for 7, and was 0.54 eV off on average (8% of the insulator's calculated gap), mostly too low. That missed our marks, but beat predicting no change between like cases. Against 36 measured valence offsets at insulators, HSE06 was 0.73 eV off on average (36% of their size), mostly too low. That missed our marks, but beat predicting no change between like cases. HSE06's isotropic hyperfine couplings were a median of 22% from 9 measured ones. That missed our marks, but beat predicting no change between like cases."], "members": [{"member": "0%: a dangling bond on Si, backed by three N, 1.0 Å into the amorphous Si₃N₄ from interface 2, the N face, (000-1), of GaN under Si₃N₄ (at H168), from the valence edge of GaN", "HSE06": 3.23, "HISS": 3.79, "TASK": 3.09, "r²SCAN": 2.71}, {"member": "25%: a dangling bond on Si, backed by three N, 1.0 Å into the amorphous Si₃N₄ from interface 2, the N face, (000-1), of Al₀.₂₅Ga₀.₇₅N under Si₃N₄ (at H168), from the valence edge of Al₀.₂₅Ga₀.₇₅N", "HSE06": 3.44, "HISS": 4.03, "TASK": 3.32, "r²SCAN": 2.93}], "agreement": {"margin": 0.05, "HISS against HSE06": {"on_each_member's_sign": {"agree": 2, "disagree": 0}, "on_each_pair's_order": {"agree": 1, "disagree": 0}, "mean_difference": 0.575, "mean_absolute_difference_as_percent_of_the_mean_size": 17.2, "mean_absolute_difference_in_changes_between_members_as_percent_of_their_mean_size": 14.3}, "TASK against HSE06": {"on_each_member's_sign": {"agree": 2, "disagree": 0}, "on_each_pair's_order": {"agree": 1, "disagree": 0}, "mean_difference": -0.13, "mean_absolute_difference_as_percent_of_the_mean_size": 3.9, "mean_absolute_difference_in_changes_between_members_as_percent_of_their_mean_size": 9.5}, "r²SCAN against HSE06": {"on_each_member's_sign": {"agree": 2, "disagree": 0}, "on_each_pair's_order": {"agree": 1, "disagree": 0}, "mean_difference": -0.515, "mean_absolute_difference_as_percent_of_the_mean_size": 15.4, "mean_absolute_difference_in_changes_between_members_as_percent_of_their_mean_size": 4.8}}}, {"quantity": "the formation energy of charge +1, in eV, from the site with its H, with atoms exchanged with their elements and the Fermi level at the valence edge that each member names", "methods_and_checks": ["Plane-wave PAW DFT, with waves that fade out about a cutoff of 510 eV and end at 561, the one k-point (¼, ¼, ¼) and 0.01 eV of Gaussian smearing. The meta-GGA r²SCAN and the screened hybrid HSE06 each relaxed all the atoms, at a fixed lattice. Each cell is a periodic stack of 200 to 350 atoms or so, and a charge's images are corrected for in a model of layered dielectrics. Each charge has the lowest form that a search found near that site with the charge kept at the defect. Where a level lies outside the stack's gap, one of its charges is only metastable, and may lie several eV over a form that gives its carrier to the bands. A layer's band edges are calculated apart, in the same functional on a k-mesh, and lined up by the potential at its inner atoms. They are the bulk material's, and lack a thin layer's confinement, though a monolayer's are those of the lone sheet. A crystal's have r²SCAN's shift from spin–orbit coupling, which nothing else has, and a glass's lie in the tails of its bands. Against 10 measured levels of dangling bonds at Si and SiC under SiO₂, HSE06 was 0.58 eV off on average (28% of the gap). That failed our check, as it did no better between like cases than predicting no change. On Si its +1/0 levels were on average 0.31 eV too low (28%), and its 0/−1 levels 0.13 eV too high (12%). On SiC those of a C adatom over a second-layer C, which may not be the measured centre, were 2.01 eV too high (62%). On the hollow site, which was tried afterwards, its +1/0 level was 0.43 eV too low (13%), and its 0/−1 level 0.92 eV too high (28%). Against 46 measured levels of main-group defects in bulk crystals, placed in the middle of such stacks' channels, HSE06 gave a value for 43, and was 0.13 eV off on average (7% of the gap). That missed our marks, but beat predicting no change between like cases. Against 24 measured levels of transition metals placed likewise, HSE06 was 0.18 eV off on average (13% of the gap). That passed our check. Against 9 measured levels in insulators, which are less surely assigned, HSE06 gave a value for 7, and was 0.54 eV off on average (8% of the insulator's calculated gap), mostly too low. That missed our marks, but beat predicting no change between like cases. Against 36 measured valence offsets at insulators, HSE06 was 0.73 eV off on average (36% of their size), mostly too low. That missed our marks, but beat predicting no change between like cases. HSE06's isotropic hyperfine couplings were a median of 22% from 9 measured ones. That missed our marks, but beat predicting no change between like cases."], "members": [{"member": "0%: a dangling bond on Si, backed by three N, 1.0 Å into the amorphous Si₃N₄ from interface 2, the N face, (000-1), of GaN under Si₃N₄ (at H168), from the valence edge of GaN", "HSE06": -1.38, "HISS": -1.59, "r²SCAN": -0.74}, {"member": "25%: a dangling bond on Si, backed by three N, 1.0 Å into the amorphous Si₃N₄ from interface 2, the N face, (000-1), of Al₀.₂₅Ga₀.₇₅N under Si₃N₄ (at H168), from the valence edge of Al₀.₂₅Ga₀.₇₅N", "HSE06": -1.56, "HISS": -1.81, "r²SCAN": -0.92}], "agreement": {"margin": 0.05, "all methods": {"on_each_member's_sign": {"agree": 2, "disagree": 0}, "on_each_pair's_order": {"agree": 1, "disagree": 0}}, "HISS against HSE06": {"on_each_member's_sign": {"agree": 2, "disagree": 0}, "on_each_pair's_order": {"agree": 1, "disagree": 0}, "mean_difference": -0.23, "mean_absolute_difference_as_percent_of_the_mean_size": 15.6, "mean_absolute_difference_in_changes_between_members_as_percent_of_their_mean_size": 22.2}, "r²SCAN against HSE06": {"on_each_member's_sign": {"agree": 2, "disagree": 0}, "on_each_pair's_order": {"agree": 1, "disagree": 0}, "mean_difference": 0.64, "mean_absolute_difference_as_percent_of_the_mean_size": 43.5, "mean_absolute_difference_in_changes_between_members_as_percent_of_their_mean_size": 0.0}}}, {"quantity": "the formation energy of charge 0, in eV, from the site with its H, with atoms exchanged with their elements", "methods_and_checks": ["Plane-wave PAW DFT, with waves that fade out about a cutoff of 510 eV and end at 561, the one k-point (¼, ¼, ¼) and 0.01 eV of Gaussian smearing. The meta-GGA r²SCAN and the screened hybrid HSE06 each relaxed all the atoms, at a fixed lattice. Each cell is a periodic stack of 200 to 350 atoms or so, and a charge's images are corrected for in a model of layered dielectrics. Each charge has the lowest form that a search found near that site with the charge kept at the defect. Where a level lies outside the stack's gap, one of its charges is only metastable, and may lie several eV over a form that gives its carrier to the bands. A layer's band edges are calculated apart, in the same functional on a k-mesh, and lined up by the potential at its inner atoms. They are the bulk material's, and lack a thin layer's confinement, though a monolayer's are those of the lone sheet. A crystal's have r²SCAN's shift from spin–orbit coupling, which nothing else has, and a glass's lie in the tails of its bands. Against 10 measured levels of dangling bonds at Si and SiC under SiO₂, HSE06 was 0.58 eV off on average (28% of the gap). That failed our check, as it did no better between like cases than predicting no change. On Si its +1/0 levels were on average 0.31 eV too low (28%), and its 0/−1 levels 0.13 eV too high (12%). On SiC those of a C adatom over a second-layer C, which may not be the measured centre, were 2.01 eV too high (62%). On the hollow site, which was tried afterwards, its +1/0 level was 0.43 eV too low (13%), and its 0/−1 level 0.92 eV too high (28%). Against 46 measured levels of main-group defects in bulk crystals, placed in the middle of such stacks' channels, HSE06 gave a value for 43, and was 0.13 eV off on average (7% of the gap). That missed our marks, but beat predicting no change between like cases. Against 24 measured levels of transition metals placed likewise, HSE06 was 0.18 eV off on average (13% of the gap). That passed our check. Against 9 measured levels in insulators, which are less surely assigned, HSE06 gave a value for 7, and was 0.54 eV off on average (8% of the insulator's calculated gap), mostly too low. That missed our marks, but beat predicting no change between like cases. Against 36 measured valence offsets at insulators, HSE06 was 0.73 eV off on average (36% of their size), mostly too low. That missed our marks, but beat predicting no change between like cases. HSE06's isotropic hyperfine couplings were a median of 22% from 9 measured ones. That missed our marks, but beat predicting no change between like cases."], "members": [{"member": "0%: a dangling bond on Si, backed by three N, 1.0 Å into the amorphous Si₃N₄ from interface 2, the N face, (000-1), of GaN under Si₃N₄ (at H168), from the valence edge of GaN", "HSE06": 1.68, "HISS": 1.78, "r²SCAN": 1.63}, {"member": "25%: a dangling bond on Si, backed by three N, 1.0 Å into the amorphous Si₃N₄ from interface 2, the N face, (000-1), of Al₀.₂₅Ga₀.₇₅N under Si₃N₄ (at H168), from the valence edge of Al₀.₂₅Ga₀.₇₅N", "HSE06": 1.67, "HISS": 1.77, "r²SCAN": 1.62}], "agreement": {"margin": 0.05, "all methods": {"on_each_member's_sign": {"agree": 2, "disagree": 0}, "on_each_pair's_order": {"agree": 0, "disagree": 0, "too_close_to_tell": 1}}, "HISS against HSE06": {"on_each_member's_sign": {"agree": 2, "disagree": 0}, "on_each_pair's_order": {"agree": 0, "disagree": 0, "too_close_to_tell": 1}, "mean_difference": 0.1, "mean_absolute_difference_as_percent_of_the_mean_size": 6.0, "mean_absolute_difference_in_changes_between_members_as_percent_of_their_mean_size": null}, "r²SCAN against HSE06": {"on_each_member's_sign": {"agree": 2, "disagree": 0}, "on_each_pair's_order": {"agree": 0, "disagree": 0, "too_close_to_tell": 1}, "mean_difference": -0.05, "mean_absolute_difference_as_percent_of_the_mean_size": 3.0, "mean_absolute_difference_in_changes_between_members_as_percent_of_their_mean_size": null}}}, {"quantity": "the formation energy of charge −1, in eV, from the site with its H, with atoms exchanged with their elements and the Fermi level at the valence edge that each member names", "methods_and_checks": ["Plane-wave PAW DFT, with waves that fade out about a cutoff of 510 eV and end at 561, the one k-point (¼, ¼, ¼) and 0.01 eV of Gaussian smearing. The meta-GGA r²SCAN and the screened hybrid HSE06 each relaxed all the atoms, at a fixed lattice. Each cell is a periodic stack of 200 to 350 atoms or so, and a charge's images are corrected for in a model of layered dielectrics. Each charge has the lowest form that a search found near that site with the charge kept at the defect. Where a level lies outside the stack's gap, one of its charges is only metastable, and may lie several eV over a form that gives its carrier to the bands. A layer's band edges are calculated apart, in the same functional on a k-mesh, and lined up by the potential at its inner atoms. They are the bulk material's, and lack a thin layer's confinement, though a monolayer's are those of the lone sheet. A crystal's have r²SCAN's shift from spin–orbit coupling, which nothing else has, and a glass's lie in the tails of its bands. Against 10 measured levels of dangling bonds at Si and SiC under SiO₂, HSE06 was 0.58 eV off on average (28% of the gap). That failed our check, as it did no better between like cases than predicting no change. On Si its +1/0 levels were on average 0.31 eV too low (28%), and its 0/−1 levels 0.13 eV too high (12%). On SiC those of a C adatom over a second-layer C, which may not be the measured centre, were 2.01 eV too high (62%). On the hollow site, which was tried afterwards, its +1/0 level was 0.43 eV too low (13%), and its 0/−1 level 0.92 eV too high (28%). Against 46 measured levels of main-group defects in bulk crystals, placed in the middle of such stacks' channels, HSE06 gave a value for 43, and was 0.13 eV off on average (7% of the gap). That missed our marks, but beat predicting no change between like cases. Against 24 measured levels of transition metals placed likewise, HSE06 was 0.18 eV off on average (13% of the gap). That passed our check. Against 9 measured levels in insulators, which are less surely assigned, HSE06 gave a value for 7, and was 0.54 eV off on average (8% of the insulator's calculated gap), mostly too low. That missed our marks, but beat predicting no change between like cases. Against 36 measured valence offsets at insulators, HSE06 was 0.73 eV off on average (36% of their size), mostly too low. That missed our marks, but beat predicting no change between like cases. HSE06's isotropic hyperfine couplings were a median of 22% from 9 measured ones. That missed our marks, but beat predicting no change between like cases."], "members": [{"member": "0%: a dangling bond on Si, backed by three N, 1.0 Å into the amorphous Si₃N₄ from interface 2, the N face, (000-1), of GaN under Si₃N₄ (at H168), from the valence edge of GaN", "HSE06": 4.91, "HISS": 5.56, "r²SCAN": 4.35}, {"member": "25%: a dangling bond on Si, backed by three N, 1.0 Å into the amorphous Si₃N₄ from interface 2, the N face, (000-1), of Al₀.₂₅Ga₀.₇₅N under Si₃N₄ (at H168), from the valence edge of Al₀.₂₅Ga₀.₇₅N", "HSE06": 5.11, "HISS": 5.79, "r²SCAN": 4.55}], "agreement": {"margin": 0.05, "all methods": {"on_each_member's_sign": {"agree": 2, "disagree": 0}, "on_each_pair's_order": {"agree": 1, "disagree": 0}}, "HISS against HSE06": {"on_each_member's_sign": {"agree": 2, "disagree": 0}, "on_each_pair's_order": {"agree": 1, "disagree": 0}, "mean_difference": 0.665, "mean_absolute_difference_as_percent_of_the_mean_size": 13.3, "mean_absolute_difference_in_changes_between_members_as_percent_of_their_mean_size": 15.0}, "r²SCAN against HSE06": {"on_each_member's_sign": {"agree": 2, "disagree": 0}, "on_each_pair's_order": {"agree": 1, "disagree": 0}, "mean_difference": -0.56, "mean_absolute_difference_as_percent_of_the_mean_size": 11.2, "mean_absolute_difference_in_changes_between_members_as_percent_of_their_mean_size": 0.0}}}]}